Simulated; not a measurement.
{"step": "CHCHCHCH* → CHCHCHC* + H*", "face": "C54-TiSi₂(111)", "about": "Part of a network of reactions for the thermal atomic layer deposition of TiSi2 on itself. The slab was cut from the crystal at rev-vdW-DF2's lattice (a = 4.805, b = 8.267, c = 8.541 Å), and is 6.9 Å thick, with its lowest 42% of atoms held and Si outermost. In rev-vdW-DF2 it had the lowest surface energy of 26 endings of 9 low-index faces that aren't polar, each in its smallest cell, at chemical potentials midway between those of the film's equilibria with its two neighbouring solids. In rev-vdW-DF2's tests of this slab with Cl, CO and an adatom, a finer k-mesh than the energies' moved an energy of adsorption by up to 0.01 eV (1.1%), a wider cell (where the site was the same) by 0.006 eV (0.5%), and more held layers by 0.04 eV (3.5%), where the percentages are of those energies' mean size. The film is taken to be this form of the crystal, though it may grow in another, or be amorphous.", "method": "Plane-wave PAW DFT in our DFT code. rev-vdW-DF2 made the structures and vibrations, from starts that learned potentials proposed, and r²SCAN+rVV10, optB88-vdW and RPBE are single points on those structures. optB88-vdW is close kin to rev-vdW-DF2, so their agreement shows little, and RPBE has no dispersion, so it binds large fragments too weakly. A star marks what is adsorbed. Each fragment is alone in its cell on a clean face, where a film that grows is crowded and rough. Energies are electronic, with no zero-point energy unless they say so. The slab is Ti24Si48, with its lowest 30 atoms held, in a cell of 1.36 nm² by 22.5 Å, with a dipole correction. Its k-mesh is 2×2 shifted for structures and 3×3 for energies, which are extrapolated from a Gaussian smearing of 0.2 eV. Each energy had a search for lower electronic states. rev-vdW-DF2's also tested for a magnet, and the other methods have spin only where it found one. Wavenumbers are with the slab held still, so by the reduced mass the stretch of a bond to one of its atoms is too low, by up to about half where that atom is much the lighter. Reactants and products are each at their lowest found, and apart, from runs that aren't among those timed here. Atoms count as bonded within 1.22 times the sum of their covalent radii plus 0.1 Å, and hollows of different stacking aren't told apart.", "search": "The learned potential PET-MAD began 18 scans and 40 guesses with the bonds half made, and refined the lowest, which it also tried at 24 other places. Another learned potential climbed from 32 copies of the lowest tops. DFT tried 3 of the lowest paths, and a lower one may exist. Moves between sites and conformers are taken to be faster than the step. One calculator jumped between all these structures, which is the likely cause of any warning on its trajectory's energy.", "known_errors": ["Against 15 barriers of small molecules on Ru, Rh, Ir and NiAl, derived from measurements (three are those of functionals that match molecular beams, one of them RPBE), the mean absolute error was 0.41 eV (46% of the mean size) in rev-vdW-DF2, 0.50 (55%) in r²SCAN+rVV10, 0.35 (39%) in optB88-vdW and 0.16 (18%) in RPBE. On average rev-vdW-DF2 put the 7 from the gas 0.56 eV (77%) too low, the 5 splittings on the surface 0.29 eV (31%) too low and the 3 recombinations 0.28 eV (22%) too high. In rev-vdW-DF2, 29 differences between them of over 0.2 eV (0.87 on average) were 58% off, and 86% had the right sign. So rev-vdW-DF2 missed our pass mark (0.2 eV and 25%, with differences under 50% off and 85% right in sign). RPBE met it. Trends between faces are barely tested. No measured case had a halogen, a precursor or a large ligand, or was on Mo or a silicide.", "A random 162 steps were searched again on PET-MAD alone, about three times as hard and from another seed. In rev-vdW-DF2 its top was over 0.1 eV lower (about 14% of a typical barrier) in 24, and that much higher in 11. Only 10 of the lower ones were converged saddles that lead to the products, and those were at most 0.5 eV lower.", "As a test of the program alone, VASP made r²SCAN+rVV10 single points on the same structures for 1099 steps of smaller fragments without spin. Its barriers differed from our DFT code's by a mean 0.004 eV (0.6% of their mean size), and by at most 0.03."], "outcome": "The top is a saddle that was converged on DFT's forces, with a negative curvature along its mode. DFT relaxations from its two sides gave the structures before and after it. Those could stop at 0.05 eV/Å, so either may be a shelf and no true minimum.", "top_above_the_reactants_eV": {"rev-vdW-DF2": 1.05, "r²SCAN+rVV10": 1.14, "optB88-vdW": 1.21, "RPBE": 1.22, "range": "0.17 eV, 15% of their mean size (0.16 eV without RPBE)"}, "reaction_energy_eV": {"rev-vdW-DF2": 0.15, "r²SCAN+rVV10": 0.14, "optB88-vdW": 0.13, "RPBE": 0.19, "range": "0.06 eV, 39% of their mean size (0.02 eV without RPBE)", "signs": "agree"}, "rates": {"about": "By transition-state theory, at kT/h over the highest in free energy of the top and the two sides, with no tunnelling, diffusion or count of equivalent paths. Where two fragments meet, a constant is per site, and is to be multiplied by both coverages. The adsorbate's atoms vibrate harmonically on a rigid slab, with imaginary modes and those under 50 cm⁻¹ raised to that, which understates the entropy of what is loosely bound.", "°C": [200, 300, 400], "forward": {"rev-vdW-DF2_zero_point_change_to_the_top_eV": -0.23, "rev-vdW-DF2_prefactor_over_the_top_at_300_°C_per_s": "7.9e+12", "log10_rate_constant_per_s": {"rev-vdW-DF2": [4.1, 5.7, 6.8], "r²SCAN+rVV10": [3.1, 4.9, 6.2], "optB88-vdW": [2.4, 4.3, 5.6], "RPBE": [2.3, 4.2, 5.6], "range": [1.8, 1.5, 1.2], "range_without_RPBE": [1.7, 1.4, 1.2]}}, "backward": {"rev-vdW-DF2_zero_point_change_to_the_top_eV": -0.12, "rev-vdW-DF2_prefactor_over_the_top_at_300_°C_per_s": "1.2e+13", "log10_rate_constant_per_s": {"rev-vdW-DF2": [4.8, 6.3, 7.4], "r²SCAN+rVV10": [3.7, 5.4, 6.6], "optB88-vdW": [2.9, 4.7, 6.1], "RPBE": [3.4, 5.2, 6.4], "range": [1.9, 1.6, 1.3], "range_without_RPBE": [1.9, 1.6, 1.3]}}}, "in_rev-vdW-DF2": {"apart": {"CHCHCHCH*": "C to 1 Si and 1 Ti (×2); C to 1 Ti (×2)", "CHCHCHC*": "C to 2 Si and 1 Ti; C to 1 Ti (×2); C to 1 Si and 1 Ti", "H*": "H to 1 Si and 1 Ti"}, "along_the_path": {"before": {"eV_against_the_top_on_the_structures_mesh": -0.94, "parting_C1–H2_Å": 1.09, "bonded": "C to 1 Si and 1 Ti; C to 1 Ti (×2); C to 2 Si and 1 Ti"}, "top": {"eV_against_the_top_on_the_structures_mesh": 0.0, "parting_C1–H2_Å": 1.57, "bonded": "C to 2 Si and 2 Ti; H to 1 Ti; C to 1 Ti (×2); C to 2 Si and 1 Ti"}, "after": {"eV_against_the_top_on_the_structures_mesh": -0.87, "parting_C1–H2_Å": 2.99, "bonded": "C to 2 Si and 2 Ti; H to 1 Si and 1 Ti; C to 1 Ti (×2); C to 2 Si and 1 Ti"}}, "at_the_top": {"bonds_to_the_slab_Å": {"C1–Si(s)": [1.95, 2.03], "C1–Ti(s)": [2.24, 2.33], "H2–Ti(s)": [2.12], "C3–Ti(s)": [2.38], "C5–Ti(s)": [2.35], "C7–Si(s)": [1.9, 2.27], "C7–Ti(s)": [2.34]}, "own_bonds_Å": {"C1–C3": 1.46, "C3–H4": 1.09, "C3–C5": 1.41, "C5–H6": 1.09, "C5–C7": 1.44, "C7–H8": 1.1}, "bader_charge_e": -2.63, "bader_charges_e": {"C1": -1.46, "H2": -0.09, "C3": -0.13, "H4": 0.06, "C5": -0.12, "H6": 0.05, "C7": -1.0, "H8": 0.06}, "work_function_eV": {"clean": 4.68, "with_it": 4.32}, "d_band_centre_of_the_bonded_atoms_when_clean_eV": 1.08, "largest_move_of_a_slab_atom_Å": 0.71, "wavenumbers_cm-1": "1282i 174 245 287 353 408 452 522 581 634 744 781 802 868 968 997 1038 1119 1150 1323 1361 3021 3034 3082", "structure_Å": "C1 0.00 0.00 0.20; H2 1.55 -0.19 0.07; C3 -0.91 -0.61 1.17; H4 -0.78 -1.62 1.57; C5 -2.03 0.17 1.54; H6 -2.75 -0.19 2.28; C7 -2.05 1.50 0.98; H8 -2.65 2.25 1.53; Ti(s) 0.86 0.60 -1.78; Ti(s) -2.11 -0.02 -0.80; Si(s) -0.13 -1.68 -0.93; Si(s) -0.33 1.92 0.29; Si(s) -3.25 2.23 -0.81"}}, "notes_on_the_results": {"doubts": ["CHCHCHC* moves an atom of the slab by 0.76 Å, so it doesn't simply lie on the face as that was cut."]}, "run_times": ["a search for a fragment's poses with the learned potential PET-MAD (80 atoms): 692 s on 16 vCPUs (AMD EPYC).", "a search for a step's saddles with the learned potential PET-MAD (80 atoms): 767 s on 16 vCPUs (AMD EPYC).", "rev-vdW-DF2 search for a saddle and its ends in our DFT code, with the learned potential PET-MAD choosing the steps, 2 runs (80 atoms): 411 to 548 s each on 16 vCPUs (AMD EPYC).", "rev-vdW-DF2 relaxation of a slab in our DFT code (72 atoms): 25 s on 16 vCPUs (AMD EPYC).", "rev-vdW-DF2 single point on a slab in our DFT code, with a search for lower electronic states, 3 runs (72 to 80 atoms): 15 to 264 s each on 16 vCPUs (AMD EPYC).", "r²SCAN+rVV10 single point on a slab in our DFT code, with a search for lower electronic states, 2 runs (72 to 80 atoms): 68 to 140 s each on 16 vCPUs (AMD EPYC).", "optB88-vdW single point on a slab in our DFT code, with a search for lower electronic states, 2 runs (72 to 80 atoms): 23 to 42 s each on 16 vCPUs (AMD EPYC).", "RPBE single point on a slab in our DFT code, with a search for lower electronic states, 2 runs (72 to 80 atoms): 31 to 37 s each on 16 vCPUs (AMD EPYC).", "searches for saddles and their ends with a learned potential, and not DFT (80 atoms): 27 s on one shared H100.", "rev-vdW-DF2 force constants of an adsorbate by finite differences in our DFT code, 2 runs (80 atoms): 252 to 415 s each on 16 vCPUs (AMD EPYC)."]}